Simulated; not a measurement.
{"formula": "Li2Mn(CO3)(PO4)", "space_group": "P2_1/m", "property": "band gap", "method": {"name": "HSE06, without phonons or spin–orbit coupling", "program": "dft", "known_error": "In our tests on 44 magnetic insulators of 3d metals, HSE06 missed the measured gap, mostly an edge of absorption, by 0.7 eV on average, and was usually too wide."}, "notes": ["The least direct gap is taken within one spin.", "HSE06's band edges were sought on its k-mesh, at points where the ground state's bands lie at or near their edges, and where its own levels pointed to a narrower gap. So a place that symmetry doesn't fix is usually taken from those bands, and is only rough.", "Excitations within a partly filled d shell can absorb light far below this gap.", "Coordinates of k are in the reciprocal axes of the conventional cell.", "The remaining notes are on the crystal's structure and ground state.", "r²SCAN+U can choose the wrong magnetic order, or give one to a crystal that really has none."], "caution": "The crystal's structure or ground state is in some doubt; see the notes after the results.", "values": {"band_gap_eV": 2.78, "gap_type": "indirect", "valence_top_at": "near k = (0, 0.4, 0.5)", "conduction_bottom_at": "Γ", "least_direct_gap_eV": 2.94, "least_direct_gap_at": "zone-boundary point k = (0, 0, 0.5)", "sizes_of_the_largest_moments_within_atomic_spheres_μB": {"Mn": 3.33}}, "structure": {"cell": {"a": 5.073, "b": 6.204, "c": 8.463, "beta": 91.82}, "sites": [["Li", "4f", 0.2168, 0.0195, 0.2873], ["Mn", "2e", 0.7732, 0.25, 0.1493], ["C", "2e", 0.7163, 0.25, 0.4465], ["P", "2e", 0.2971, 0.25, 0.9304], ["O", "2e", 0.1924, 0.25, 0.0978], ["O", "2e", 0.5026, 0.25, 0.362], ["O", "2e", 0.604, 0.25, 0.9438], ["O", "2e", 0.7305, 0.25, 0.5948], ["O", "2e", 0.9343, 0.25, 0.3645], ["O", "4f", 0.1997, 0.0551, 0.8339]], "relaxed_in": "r²SCAN+U (U = 1.7 eV on Mn)", "starting_structure": "a calculated one from the Materials Project"}, "ground_state": {"method": "r²SCAN+U", "program": "dft", "energy_above_hull_meV_per_atom": 28, "band_gap_eV": 1.3, "magnetic_order": "ferromagnetic", "kind_of_order_is_decided_in_this_method": false}, "notes_on_the_results": {"notes": ["Both edges belong to the majority spin.", "The remaining notes are on the crystal's structure and ground state.", "Another structure of this formula, one from the Materials Project in space group P-1, lies 12 meV per atom below the crystal.", "The magnetic order is undecided, since the lowest states are too close to rank with confidence."]}, "run_times": {"this_property": ["HSE06 single point with band energies (24 atoms, 30 k-points, bands at 9 k-points, spin-polarised): 75 s on 16 vCPUs (Intel Xeon)."]}}